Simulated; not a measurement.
{"formula": "LaWN3", "space_group": "Ama2", "property": "band gap", "method": {"name": "HSE06, without phonons or spin–orbit coupling, but for the values that name the coupling", "program": "dft", "known_error": "In our tests on 150 semiconductors to which it gave 1 to 4 eV, HSE06 missed the measured gap by 0.3 eV on average, and was up to about 1 eV too narrow in ionic ones."}, "notes": ["The change that spin–orbit coupling makes to the gap is from HSE06 made self-consistent with it.", "Coordinates of k are in the reciprocal axes of the conventional cell."], "caution": "The crystal's structure or ground state is in some doubt; see the notes after the results.", "structure": {"cell": {"a": 3.939, "b": 14.518, "c": 5.814}, "sites": [["La", "4b", 0.25, 0.1796, 0], ["W", "4b", 0.25, 0.4122, 0.0408], ["N", "4b", 0.25, 0.0558, 0.5877], ["N", "4b", 0.25, 0.3173, 0.2492], ["N", "4b", 0.25, 0.3519, 0.7693]], "relaxed_in": "r²SCAN", "starting_structure": "a calculated one from the Alexandria database"}, "values": {"band_gap_eV": 2.32, "gap_type": "direct", "valence_top_at": "zone-boundary point k = (0, 1, 0)", "conduction_bottom_at": "zone-boundary point k = (0, 1, 0)", "least_direct_gap_eV": 2.32, "band_gap_with_spin_orbit_eV": 2.32, "least_direct_gap_with_spin_orbit_eV": 2.32}, "measured": ["Measured on LaWN3 (R3c): band gap 1.2 eV (powder).", "Measured on LaWN3 (R3c): smallest direct gap 2.2 eV (powder)."], "ground_state": {"method": "r²SCAN", "program": "dft", "energy_above_hull_meV_per_atom": 30, "band_gap_eV": 1.67, "band_gap_with_spin_orbit_eV": 1.67, "magnetic_order": "none"}, "notes_on_the_results": {"notes": ["The remaining notes are on the crystal's structure and ground state.", "The crystal lies 30 meV per atom above another structure of this formula, one from the Materials Project in space group R3c."]}, "run_times": {"this_property": ["HSE06 single point with band energies, 2 runs (10 atoms): 13 s (32 k-points, bands at 1 k-point) and 19 s (48 k-points, bands at 5 k-points) on 16 vCPUs (Intel Xeon).", "HSE06+SOC single point with band energies (10 atoms, 32 k-points, bands at 1 k-point): 1.8 min on 16 vCPUs (Intel Xeon).", "Together these used 38 vCPU-minutes."]}}